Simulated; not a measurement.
{"formula": "BaSb2Te4", "space_group": "Cmcm", "property": "effective masses", "method": {"name": "r²SCAN+rVV10 without spin–orbit coupling or phonons, as the bare bands' conductivity masses, averaged over each edge's carriers at 300 K", "program": "The DFT code and BoltzTraP2 26.3.1", "known_error": "In our tests on two lead chalcogenides, of whose gaps spin–orbit coupling takes much, masses without it were about four times the measured ones or more."}, "notes": ["A carrier's mass is the harmonic mean over directions.", "The distance to the next band is the least at one k-point, among the states within 0.1 eV of the edge.", "Coordinates of k are in the reciprocal axes of the conventional cell.", "The remaining notes are on the crystal's structure and ground state.", "Without spin–orbit coupling, a narrow gap in r²SCAN+rVV10 of a compound of Sb, Te, Hg or Tl can be too wide as well as too narrow.", "With spin–orbit coupling a gap in r²SCAN+rVV10 is usually too narrow, so it needn't be nearer the real one than the gap without."], "caution": "Some of these results are doubtful; see the notes after them.", "values": {"electron_mass_mₑ": 0.19, "electron_masses_by_direction_mₑ": {"along a": 0.12, "along b": 0.19, "along c": 0.43}, "electron_density_of_states_mass_mₑ": 0.31, "effective_density_of_conduction_states_at_300_K_per_cm3": 4.3e+18, "conduction_bottom_at": "zone-boundary point k = (0, 1, 0)", "distance_to_the_next_conduction_band_eV": 0.0, "hole_mass_mₑ": 0.4, "hole_masses_by_direction_mₑ": {"along a": 0.31, "along b": 0.39, "along c": 0.56}, "hole_density_of_states_mass_mₑ": 0.73, "effective_density_of_valence_states_at_300_K_per_cm3": 1.6e+19, "valence_top_at": "zone-boundary point k = (0, 1, 0)", "distance_to_the_next_valence_band_eV": 0.15}, "structure": {"cell": {"a": 4.469, "b": 14.437, "c": 15.319}, "sites": [["Ba", "4c", 0, 0.108, 0.25], ["Sb", "8f", 0, 0.3651, 0.0664], ["Te", "4a", 0, 0, 0], ["Te", "4c", 0, 0.4335, 0.25], ["Te", "8f", 0, 0.2694, 0.6117]], "relaxed_in": "r²SCAN+rVV10", "starting_structure": "a calculated one from the Alexandria database"}, "ground_state": {"method": "r²SCAN+rVV10", "program": "dft", "energy_above_hull_meV_per_atom": 67, "magnetic_order": "none"}, "notes_on_the_results": {"notes": ["Spin–orbit coupling, which is left out, takes much of HSE06's gap, so the real masses may be far from these, and even several times lighter.", "Two bands meet at the conduction bottom, to within 5 meV.", "Spin–orbit coupling may invert these bands, which would make these masses false."]}, "run_times": {"this_property": ["r²SCAN+rVV10 single point with band energies, 6 runs (14 atoms, 48 k-points): from 11 s (bands at 30 k-points) to 49 s (bands at 174 k-points) on 16 vCPUs (AMD EPYC), summing to 3.2 min.", "BoltzTraP2, band interpolation and Boltzmann transport (14 atoms, 8 bands, 686 irreducible k-points): 13 s on 4 vCPUs (AMD EPYC).", "Together these used 52 vCPU-minutes."]}}